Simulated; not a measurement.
{"formula": "LaRuRhAs2", "space_group": "I-4m2", "property": "plasma frequency and Fermi velocity", "method": {"name": "r²SCAN", "program": "The DFT code and BoltzTraP2 26.3.1", "known_error": "In our tests on 28 metals, its plasma frequencies missed the measured ones by 13% in the median and were mostly too high, most of all in the magnets Fe and FeSn, at 1.7 and 2.6 times the measured."}, "notes": ["BoltzTraP2 interpolated the bands from 187 irreducible k-points. The sums over the Fermi surface are at 300 K, without spin–orbit coupling. The plasma frequency is Drude's, unscreened. All electrons are taken to have one mean free path λ, which isn't calculated. Correlations that make electrons heavier are left out."], "structure": {"cell": {"a": 4.075, "c": 11.638}, "sites": [["La", "2a", 0, 0, 0], ["Ru", "2c", 0, 0.5, 0.25], ["Rh", "2d", 0, 0.5, 0.75], ["As", "4e", 0, 0, 0.3638]], "relaxed_in": "r²SCAN", "starting_structure": "a calculated one from the Alexandria database"}, "values": {"plasma_frequency_eV": 3.63, "rms_fermi_velocity_1e5_m_per_s": 4.76, "resistivity_times_mean_free_path_1e-16_ohm_m2": 19.5, "lowest_plasma_frequency_eV": 3.5, "highest_plasma_frequency_eV": 3.89, "resistivity_times_mean_free_path_along_best_axis_1e-16_ohm_m2": 16.1, "resistivity_times_mean_free_path_along_worst_axis_1e-16_ohm_m2": 21.8}, "ground_state": {"method": "r²SCAN", "program": "dft", "energy_above_hull_meV_per_atom": 32, "magnetic_order": "none"}, "notes_on_the_results": {"notes": ["The plasma frequency is 3.50 eV in the ab plane and 3.89 along c, with a root mean square of 3.63. On their own k-mesh, these sums have 0.43 states per eV and atom at the Fermi level.", "The resistivity times λ is 21.8 × 10⁻¹⁶ Ω m² in the ab plane and 16.1 along c, with a harmonic mean of 19.5."]}, "run_times": {"this_property": ["r²SCAN single point with band energies, 3 runs (5 atoms, 512 k-points): from 10 s (bands at 87 k-points) to 32 s (bands at 320 k-points) on 4 vCPUs (AMD EPYC), summing to 57 s.", "BoltzTraP2, band interpolation and Boltzmann transport, 2 runs (5 atoms, 3 bands): 5 s (87 irreducible k-points) and 5 s (187 irreducible k-points) on 4 vCPUs (Intel Xeon).", "Together these used 4.5 vCPU-minutes."]}}